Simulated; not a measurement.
{"formula": "VSbO4", "space_group": "I4_1md", "property": "lattice thermal conductivity", "of": {"temperature_K": 600}, "method": {"name": "the phonons' Boltzmann equation with three-phonon, four-phonon and isotope scattering but none by spins, and wave-like tunnelling between branches, on forces from r²SCAN", "program": "The DFT code, phono3py 4.13 and FourPhonon 1.3, with our own scripts for the force constants", "known_error": "In our test of r²SCAN near 300 K on 44 crystals that are bonded in three dimensions, it lay typically 13% above single crystals' measured values and 50% above polycrystals', and one in ten was off by a factor of 2. None of those was a metal or a magnet, or held hydrogen."}, "notes": ["The crystal is taken as perfectly ordered, and any mixing of its elements on one kind of site, as in a solid solution, would usually lower the conductivity, and greatly if their masses differ widely.", "The conductivity is a mean over directions, for the perfect lattice as it is at 0 K, whether or not that survives to this temperature.", "The force constants were fitted to the forces in 118 randomly displaced supercells, without the long-range forces of Born charges, for which the crystal's gap in r²SCAN is too narrow.", "The forces are those of the ferromagnetic state that was calculated, at 0 K. Heat that the spins carry is left out, and so is their scattering of phonons. That scattering would lower the lattice's part, above all where the spins are disordered. In our test at 300 K, MnF₂, MnO and MnTe, and NiO and Fe₂O₃ with a U, came out at 0.7 to 1.4 times their measured conductivities, but Cr₂O₃ at 3.4 times.", "The strongest bonds set the cubic forces' share, which says little of a loosely held atom.", "The carriers' medians are weighted by the heat that each mode carries, and that of the free path needn't be the product of the other two. These medians follow whichever modes still carry the heat, so more scattering can raise them.", "Branches are counted from the lowest at each wavevector.", "The phonons' mesh has 686 wavevectors, and a listed mode's share of the heat is that of all its equivalent wavevectors together. The modes nearest Γ also stand for the longer waves that the mesh misses, so their shares, and those of the lowest frequencies, depend on the mesh.", "Tunnelling between branches is in the conductivity, and is left out of the shares of the heat and of the medians.", "The grains' walls are taken to scatter every phonon. The values by axis within one grain have the bulk crystal's tunnelling.", "An element's sites are numbered in the order in which the structure lists them.", "The heat capacity and the diffusivity too are the vibrations' alone.", "Wavevectors q are in the reciprocal axes of the conventional cell.", "The values leave out spin–orbit coupling.", "The remaining notes are on the crystal's structure and ground state.", "r²SCAN can choose the wrong magnetic order, or give one to a crystal that really has none."], "caution": "The crystal's structure or ground state is in some doubt; see the notes after the results.", "values": {"conductivity_W_per_m_K": 13, "conductivity_by_axis_W_per_m_K": {"a": 12, "b": 12, "c": 15}, "isotopically_pure_conductivity_W_per_m_K": 13, "conductivity_in_100_nm_grains_W_per_m_K": 8.5, "conductivity_by_axis_within_one_100_nm_grain_W_per_m_K": {"a": 8.2, "b": 8.2, "c": 9.2}, "frequency_below_which_heat_is_carried_in_100_nm_grains_cm-1": {"50%": 119, "90%": 295}, "percent_of_heat_by_the_lowest_three_branches_in_100_nm_grains": 69, "lattice_thermal_diffusivity_mm2_per_s": 3.8, "isochoric_heat_capacity_MJ_per_m3_K": 3.44, "heat_carriers": {"median_free_path_nm": 39, "median_speed_km_per_s": 4.1, "median_lifetime_ps": 8.4, "percent_of_heat_capacity_that_carries_half_the_heat": 0.95}, "frequency_below_which_heat_is_carried_cm-1": {"50%": 89, "90%": 231}, "percent_of_heat_by_frequency_cm-1": {"0 to 50": 17, "50 to 100": 40, "100 to 150": 21, "150 to 200": 9, "200 to 250": 4, "250 to 300": 2, "300 to 350": 2, "over 350": 4}, "percent_of_heat_by_branch": {"1": 35, "2": 24, "3": 21, "4": 2, "5": 3, "6": 2, "7 to 36": 13}, "modes_that_carry_the_most_heat": [{"branch": 1, "at": "q = (1/7, 0, 0)", "equivalent_wavevectors": 4, "frequency_cm-1": 20, "speed_km_per_s": 2.7, "lifetime_ps": 220, "percent_of_heat": 4.2}, {"branch": 3, "at": "q = (0, 0, 1/7)", "equivalent_wavevectors": 2, "frequency_cm-1": 66, "speed_km_per_s": 8.4, "lifetime_ps": 41, "percent_of_heat": 4.0}, {"branch": 2, "at": "q = (1/7, 0, 0)", "equivalent_wavevectors": 4, "frequency_cm-1": 31, "speed_km_per_s": 4.2, "lifetime_ps": 83, "percent_of_heat": 3.8}, {"branch": 1, "at": "q = (1/7, 0, 1/7)", "equivalent_wavevectors": 8, "frequency_cm-1": 38, "speed_km_per_s": 3.9, "lifetime_ps": 50, "percent_of_heat": 3.5}, {"branch": 3, "at": "q = (1/7, 0, 1/7)", "equivalent_wavevectors": 8, "frequency_cm-1": 86, "speed_km_per_s": 7.8, "lifetime_ps": 12, "percent_of_heat": 3.4}, {"branch": 3, "at": "q = (1/7, 1/7, 1/7)", "equivalent_wavevectors": 8, "frequency_cm-1": 96, "speed_km_per_s": 7.3, "lifetime_ps": 11, "percent_of_heat": 2.4}, {"branch": 3, "at": "q = (1/7, 0, 0)", "equivalent_wavevectors": 4, "frequency_cm-1": 64, "speed_km_per_s": 8.5, "lifetime_ps": 12, "percent_of_heat": 2.2}, {"branch": 2, "at": "q = (1/7, 0, 1/7)", "equivalent_wavevectors": 8, "frequency_cm-1": 53, "speed_km_per_s": 4.8, "lifetime_ps": 20, "percent_of_heat": 2.2}], "heat_capacity_weighted_anharmonic_linewidth_percent_of_frequency": 1.7, "cubic_forces_at_classical_thermal_displacements_percent_of_harmonic": 19, "four_phonon_percent_of_heat_carrying_phonons_scattering": 4, "tunnelling_percent_of_conductivity": 4}, "structure": {"cell": {"a": 6.517, "c": 6.215}, "sites": [["V", "4a", 0, 0, 0], ["Sb", "4a", 0, 0, 0.4862], ["O", "8b", 0, 0.1923, 0.7371], ["O", "8b", 0, 0.1983, 0.2463]], "relaxed_in": "r²SCAN", "starting_structure": "a calculated one from the Materials Project"}, "ground_state": {"method": "r²SCAN", "program": "dft", "energy_above_hull_meV_per_atom": 0, "magnetic_order": "ferromagnetic"}, "notes_on_the_results": {"notes": ["The conductivity would be 4% higher without four-phonon scattering, and 1% higher in the relaxation-time approximation.", "Our own correction for the longest sound waves, which phono3py's mesh samples poorly, gives 13% of the conductivity.", "Tunnelling isn't calculated again for the mean values without four-phonon scattering, with one isotope of each element and in grains, but is held at 0.54 W/(m K).", "By the fitted force constants, the lowest optical mode at Γ is 145 cm⁻¹, moving the atoms mostly perpendicular to c, with 100% of its kinetic energy on O (57% on O1 and 43% on O2); and the lowest mode of the waves that double the cell, at the zone-boundary point q = (0, 0, 1), is 99 cm⁻¹, moving the atoms mostly perpendicular to c, with 68% of its kinetic energy on Sb, 20% on V and 13% on O.", "A separate calculation of its harmonic spectrum, by frozen waves, found no imaginary mode at its own wavevectors.", "The remaining notes are on the crystal's structure and ground state.", "The gap depends on the magnetic order: on the k-points of the final runs in r²SCAN, an order with opposed spins at +2.3 meV per V has a gap about 0.3 eV wider than the given order's.", "Without a U, the gap in r²SCAN of a compound with moments on an open d shell can be several times too narrow."]}, "run_times": {"this_property": ["Drawing of randomly displaced supercells: 2 s on 4 vCPUs (AMD EPYC).", "r²SCAN single point, 122 runs (spin-polarised): from 33 s (36 atoms, 45 k-points) to 4.3 min (60 atoms, 96 k-points) on 16 vCPUs (AMD EPYC), summing to 2.6 h.", "phono3py and FourPhonon, phonon Boltzmann transport with three-phonon scattering and randomly sampled four-phonon processes, after a fit of force constants to given forces (12 atoms, 686 three-phonon q-points): 2.8 min on 16 vCPUs (Intel Xeon).", "Together these used 42 vCPU-hours."]}}